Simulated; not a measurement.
{"material": "amorphous SiO₂/largely crystalline HfO₂ with an oxide layer of 50% P and 50% Zr", "family": "dipole layers between amorphous silica and largely crystalline hafnia", "design": {"dopant": "Zr", "codopant": "P", "share": 50}, "added_cations_1e14_per_cm2": {"P": 3.63, "Zr": 3.63}, "method": "Learned potentials made this structure. NEP89 quenched the two films, and PET-MAD relaxed them, and then, with every mass set to 25 u, melted the middle of the stack at 5000 K, held it at 3200 K for 4.5 ps, cooled it to 1400 K in 9 ps and then to 100 K, and relaxed it. r²SCAN at 500 eV (PAW, Γ point, dipole correction) then relaxed it for up to 12 steps, towards 0.12 eV/Å. Atoms tagged 0 stayed where the potentials put them, and those tagged 2 moved as one body. The undoped stacks' and crystalline oxides' values were calculated beforehand in the DFT code, with the same PAW files. A threshold shift is the vacuum step of a blank, which is the same stack with a layer of HfO₂, less this stack's. In trials with P alone, no chain of bonds joined the silica to the hafnia in 3 of 16 cells. The shift of such a cell is that of two separate faces with the oxide between them, and not of a bonded gate stack.", "check_against_measurements": "This method missed its check: for six elements, differences between mean shifts were 0.32 V off, where 0.25 was allowed and predicting no change gives 0.44. That supports a large change's direction, and not its size. The other quantities are unchecked. No measured shift was compared for P. No measured shift was compared for Zr.", "limits": "There is no silicon channel, gate metal or fixed charge, and the layer was put at the interface by hand. The potentials have no explicit long-range electrostatics. PET-MAD's energies favour large dipoles more than r²SCAN's do, so it probably exaggerates differences between layers. The slab's free faces can set its gap. The melt's height is fixed by an assumed volume for each oxide, which the added thickness mostly repeats.", "note": "This is one small glass. Its step scatters from glass to glass by 0.6 to 1.2 V, depending on the layer, so only the mean of many is a prediction. A state's shares are as the DFT code divides it among the atoms, and another division would give other shares.", "zero_of_the_shifts": "The blank only adds HfO₂ to HfO₂, which should shift nothing, yet its vacuum step lies 0.26 ± 0.05 V from that of the stack with no layer, for an unknown cause. So the zero of these shifts is unsure by about that much, and those from the blank were mostly more negative than the measured ones.", "threshold_shift_of_all_cells_V": {"mean": -0.347, "standard_error": 0.082, "cells": 127, "mean_from_the_stack_with_no_layer": -0.082}, "r2SCAN": {"vacuum_step_hafnia_less_silica_eV": -0.958, "slab_gap_eV": 4.422, "highest_filled_state_shares": {"O": 0.95, "Si": 0.0, "Hf": 0.04, "Zr": 0.0, "P": 0.0}, "lowest_empty_state_shares": {"O": 0.32, "Si": 0.0, "Hf": 0.15, "Zr": 0.53, "P": 0.0}, "threshold_shift_V": -0.601, "largest_force_left_eV_per_angstrom": 2.046, "dopants": {"P": {"effective_coordination_number": 3.96, "oxygen_bond_angstrom": 1.538, "share_of_its_oxygens_on_Si": 0.25, "share_of_its_oxygens_on_Hf": 0.5}, "Zr": {"effective_coordination_number": 5.45, "oxygen_bond_angstrom": 2.108, "share_of_its_oxygens_on_Si": 0.04, "share_of_its_oxygens_on_Hf": 0.78}}, "Si_O_Si_bridges": 45, "oxygens_on_one_Si": 6, "O_O_bonds": 0}, "structure_from_the_learned_potentials": {"cell_angstrom": [10.5, 10.5, 30.0], "elements": "O O Si O O O O Si Si O O Si O O O Si O O Si Si Si O O Si O O O Si O O Si Si O O O O O Si Si O O O Si Si O O Si O O Si O O O O O O O O O Si O Si Si O O O O Si Si O O Si O Hf O Hf O Hf Hf O O Hf Hf O O O O Hf O O O O O O O Hf O Hf O Hf O Hf O O Hf O O Hf O O O Hf O Hf O O O O O Hf O O O Hf O O O O Hf Hf O Hf Hf Hf O O O Hf O O O O O Hf O O O O O O O O Zr O P O P Zr O O O O O P O Zr O Zr O P", "tags": "01110100010100111001001000001100110001001010111011101010000110101111011111221112112122221122211211111212211122222222111112111212122112122221122211111111111111111111111111", "positions_angstrom": [[2.293, 9.936, 7.352], [7.818, 0.717, 10.202], [5.503, 7.806, 12.298], [2.771, 6.082, 10.507], [10.026, 10.475, 7.557], [9.955, 5.956, 12.305], [7.614, 9.796, 6.248], [3.198, 8.731, 6.758], [0.568, 2.601, 8.825], [3.494, 0.995, 12.273], [9.346, 1.275, 5.46], [4.254, 10.192, 11.644], [1.461, 1.271, 8.833], [9.196, 4.045, 5.592], [5.466, 2.81, 12.341], [6.545, 6.248, 9.971], [6.674, 7.274, 13.253], [6.15, 9.936, 8.404], [1.002, 10.329, 8.252], [6.527, 3.961, 11.975], [3.392, 6.002, 7.634], [3.493, 7.612, 7.91], [6.919, 4.72, 13.372], [0.441, 7.893, 5.957], [5.853, 1.203, 6.442], [0.282, 7.858, 7.599], [1.754, 5.787, 7.7], [6.083, 5.442, 6.899], [8.141, 6.29, 10.31], [5.2, 0.377, 10.58], [0.398, 6.431, 8.409], [9.341, 2.633, 6.381], [5.96, 4.992, 10.835], [3.381, 3.454, 11.008], [2.081, 8.043, 5.685], [0.166, 2.857, 7.283], [4.703, 9.292, 6.276], [2.86, 4.516, 9.928], [6.062, 10.117, 6.787], [10.09, 9.16, 5.376], [3.234, 3.316, 13.644], [6.029, 2.026, 8.903], [2.916, 7.468, 11.391], [9.2, 10.286, 6.152], [0.793, 9.542, 9.723], [1.436, 3.858, 9.429], [0.454, 9.103, 11.247], [9.614, 5.577, 7.814], [9.157, 1.404, 12.279], [3.849, 2.618, 12.332], [9.808, 2.406, 9.829], [6.267, 6.156, 8.342], [4.046, 7.069, 12.505], [4.55, 5.86, 6.433], [3.418, 8.988, 10.885], [10.116, 6.56, 5.445], [7.469, 5.895, 6.126], [5.995, 3.833, 6.903], [8.076, 2.392, 7.361], [6.347, 0.58, 9.539], [5.24, 9.372, 12.651], [9.087, 5.544, 6.237], [8.644, 1.966, 10.842], [3.85, 4.76, 8.604], [9.478, 8.387, 11.273], [1.434, 7.939, 11.839], [5.919, 7.568, 10.71], [9.494, 6.793, 10.994], [6.465, 2.39, 7.385], [7.798, 3.264, 11.258], [0.214, 6.517, 9.963], [7.208, 6.085, 14.22], [4.907, 2.336, 19.502], [8.255, 0.19, 20.441], [4.649, 0.394, 22.614], [8.141, 1.656, 24.193], [1.09, 4.056, 19.088], [2.983, 8.252, 19.135], [2.862, 2.953, 19.306], [6.387, 2.807, 24.622], [5.902, 4.476, 17.652], [9.032, 0.363, 16.552], [9.887, 4.242, 23.091], [9.929, 6.863, 20.222], [4.648, 5.644, 22.609], [9.894, 0.366, 24.568], [1.137, 0.4, 22.61], [4.643, 6.904, 24.191], [1.556, 6.733, 18.616], [10.066, 7.303, 17.011], [9.896, 8.057, 24.62], [8.144, 8.372, 22.807], [4.645, 8.371, 22.802], [9.892, 9.59, 20.986], [4.226, 5.964, 16.689], [4.641, 1.656, 24.194], [6.361, 9.996, 20.858], [4.45, 5.767, 20.554], [10.061, 1.526, 20.458], [6.71, 2.697, 18.504], [3.004, 9.583, 20.983], [1.138, 1.657, 24.192], [2.788, 6.941, 20.771], [1.138, 3.124, 22.801], [1.14, 6.907, 24.187], [3.746, 10.194, 18.722], [8.244, 4.234, 18.872], [1.404, 6.782, 16.489], [6.397, 0.366, 24.565], [4.64, 3.118, 22.799], [2.89, 5.614, 24.553], [9.893, 9.494, 23.094], [8.136, 5.65, 22.61], [2.889, 4.237, 23.088], [8.138, 3.123, 22.803], [1.132, 5.647, 22.607], [4.512, 0.148, 16.104], [2.884, 4.359, 20.976], [7.634, 2.034, 20.061], [1.135, 5.699, 20.385], [7.67, 6.959, 18.834], [2.891, 8.054, 24.619], [1.64, 4.858, 16.188], [4.55, 0.462, 20.424], [9.849, 4.407, 20.919], [6.391, 5.615, 24.566], [1.178, 9.307, 19.141], [6.391, 8.056, 24.624], [6.169, 6.975, 17.508], [6.396, 9.49, 23.096], [8.149, 0.399, 22.612], [1.215, 0.329, 20.48], [8.201, 5.634, 20.316], [6.389, 4.241, 23.093], [2.831, 1.633, 20.822], [9.888, 2.808, 24.62], [2.891, 0.365, 24.561], [8.142, 6.904, 24.195], [2.89, 2.806, 24.618], [6.33, 4.957, 20.843], [4.834, 7.209, 19.156], [1.143, 8.374, 22.797], [9.887, 5.616, 24.563], [2.894, 9.49, 23.094], [0.449, 10.253, 12.414], [7.144, 10.425, 15.764], [0.826, 1.997, 13.406], [6.7, 6.321, 15.709], [8.828, 6.202, 14.439], [2.599, 8.431, 16.997], [3.796, 4.815, 18.846], [3.709, 3.315, 17.013], [1.746, 3.269, 14.932], [8.647, 9.888, 18.521], [4.362, 4.628, 17.386], [5.937, 8.898, 17.24], [10.21, 5.823, 13.851], [9.931, 8.265, 18.681], [0.061, 4.379, 14.086], [1.56, 1.465, 18.637], [6.256, 0.872, 17.791], [9.632, 0.511, 14.526], [0.721, 6.798, 14.433], [10.295, 0.938, 13.225], [8.867, 2.092, 17.518], [2.24, 0.069, 17.099], [1.876, 1.562, 15.899], [9.852, 3.003, 19.183], [0.257, 10.016, 16.853], [5.874, 10.347, 16.657]]}, "structure_after_r2SCAN": {"cell_angstrom": [10.5, 10.5, 30.0], "elements": "O O Si O O O O Si Si O O Si O O O Si O O Si Si Si O O Si O O O Si O O Si Si O O O O O Si Si O O O Si Si O O Si O O Si O O O O O O O O O Si O Si Si O O O O Si Si O O Si O Hf O Hf O Hf Hf O O Hf Hf O O O O Hf O O O O O O O Hf O Hf O Hf O Hf O O Hf O O Hf O O O Hf O Hf O O O O O Hf O O O Hf O O O O Hf Hf O Hf Hf Hf O O O Hf O O O O O Hf O O O O O O O O Zr O P O P Zr O O O O O P O Zr O Zr O P", "tags": "01110100010100111001001000001100110001001010111011101010000110101111011111221112112122221122211211111212211122222222111112111212122112122221122211111111111111111111111111", "positions_angstrom": [[2.293, 9.936, 7.352], [7.828, 0.672, 10.25], [5.517, 7.642, 12.305], [2.782, 5.901, 10.58], [10.026, 10.475, 7.557], [9.814, 5.621, 12.111], [7.614, 9.796, 6.248], [3.198, 8.731, 6.758], [0.568, 2.601, 8.825], [3.386, 0.719, 12.112], [9.346, 1.275, 5.46], [4.269, 9.978, 11.551], [1.461, 1.271, 8.833], [9.196, 4.045, 5.592], [5.304, 2.588, 12.234], [6.503, 6.127, 9.957], [6.735, 7.05, 13.168], [6.15, 9.936, 8.404], [1.002, 10.329, 8.252], [6.369, 3.747, 11.904], [3.392, 6.002, 7.634], [3.493, 7.612, 7.91], [6.632, 4.453, 13.335], [0.441, 7.893, 5.957], [5.853, 1.203, 6.442], [0.282, 7.858, 7.599], [1.754, 5.787, 7.7], [6.083, 5.442, 6.899], [8.106, 6.185, 10.201], [5.218, 0.255, 10.552], [0.398, 6.431, 8.409], [9.341, 2.633, 6.381], [5.91, 4.824, 10.75], [3.409, 3.153, 10.708], [2.081, 8.043, 5.685], [0.166, 2.857, 7.283], [4.703, 9.292, 6.276], [2.858, 4.409, 9.878], [6.062, 10.117, 6.787], [10.09, 9.16, 5.376], [2.775, 2.964, 13.244], [6.029, 2.026, 8.903], [2.939, 7.292, 11.42], [9.2, 10.286, 6.152], [0.787, 9.498, 9.713], [1.389, 3.876, 9.398], [0.459, 8.94, 11.21], [9.614, 5.577, 7.814], [9.415, 1.462, 12.249], [3.698, 2.345, 12.105], [9.777, 2.403, 9.783], [6.267, 6.156, 8.342], [4.053, 6.929, 12.558], [4.55, 5.86, 6.433], [3.467, 8.753, 10.806], [10.116, 6.56, 5.445], [7.469, 5.895, 6.126], [5.995, 3.833, 6.903], [8.076, 2.392, 7.361], [6.371, 0.572, 9.54], [5.257, 9.216, 12.604], [9.087, 5.544, 6.237], [8.688, 1.92, 10.857], [3.85, 4.76, 8.604], [9.479, 8.23, 11.284], [1.456, 7.791, 11.814], [5.879, 7.423, 10.708], [9.438, 6.648, 10.926], [6.465, 2.39, 7.385], [7.728, 3.126, 11.295], [0.234, 6.494, 9.953], [7.117, 5.779, 14.128], [4.306, 1.474, 18.896], [7.658, -0.772, 19.978], [4.138, -0.689, 22.127], [7.63, 0.573, 23.706], [0.578, 3.216, 18.548], [2.493, 7.365, 18.85], [2.3, 2.0, 18.608], [5.876, 1.724, 24.135], [5.57, 3.823, 17.267], [8.708, -0.584, 16.201], [9.376, 3.159, 22.604], [9.456, 5.808, 20.044], [4.137, 4.561, 22.122], [9.383, -0.717, 24.08], [0.626, -0.683, 22.122], [4.132, 5.821, 23.703], [0.882, 6.023, 18.354], [9.61, 6.97, 16.639], [9.385, 6.974, 24.133], [7.633, 7.289, 22.32], [4.134, 7.288, 22.314], [9.359, 8.538, 20.47], [4.056, 5.634, 16.443], [4.13, 0.573, 23.706], [5.811, 8.952, 20.406], [3.975, 4.694, 20.01], [9.368, 0.548, 20.144], [6.238, 1.93, 18.018], [2.492, 8.615, 20.515], [0.627, 0.574, 23.705], [2.329, 5.887, 20.332], [0.627, 2.041, 22.313], [0.629, 5.824, 23.7], [3.266, 9.376, 18.326], [7.842, 3.254, 18.458], [0.925, 6.271, 16.183], [5.886, -0.717, 24.078], [4.13, 2.035, 22.311], [2.379, 4.531, 24.065], [9.382, 8.411, 22.606], [7.625, 4.567, 22.123], [2.378, 3.154, 22.601], [7.627, 2.04, 22.315], [0.621, 4.564, 22.12], [4.077, -0.907, 15.566], [2.416, 3.312, 20.402], [6.816, 0.949, 19.575], [0.662, 4.693, 19.967], [7.353, 6.148, 18.651], [2.38, 6.971, 24.131], [1.342, 4.372, 16.06], [4.06, -0.343, 19.995], [9.404, 3.336, 20.478], [5.88, 4.532, 24.079], [0.702, 8.525, 18.639], [5.88, 6.973, 24.136], [5.827, 6.462, 17.351], [5.885, 8.407, 22.609], [7.638, -0.684, 22.124], [0.623, -0.557, 20.045], [7.752, 4.59, 19.941], [5.878, 3.158, 22.606], [2.313, 0.681, 20.258], [9.377, 1.725, 24.133], [2.38, -0.718, 24.073], [7.631, 5.821, 23.707], [2.379, 1.723, 24.131], [5.839, 3.873, 20.347], [4.431, 6.38, 18.969], [0.632, 7.291, 22.309], [9.376, 4.533, 24.075], [2.383, 8.407, 22.606], [0.472, 10.071, 12.407], [6.782, 9.365, 15.386], [0.534, 1.209, 14.266], [6.584, 6.035, 15.593], [8.732, 5.597, 14.314], [2.254, 7.619, 16.72], [3.312, 3.882, 18.058], [3.828, 3.301, 15.554], [1.801, 2.834, 14.975], [8.283, 9.031, 18.085], [4.153, 4.151, 16.732], [5.524, 8.377, 17.204], [10.089, 5.285, 13.605], [9.474, 7.28, 18.581], [-0.004, 3.857, 13.745], [0.683, 0.638, 18.394], [5.729, 0.361, 16.937], [8.974, -0.209, 14.082], [0.567, 6.318, 14.168], [10.077, 0.488, 13.286], [8.435, 1.155, 17.102], [2.026, -0.681, 16.739], [2.2, 1.477, 16.675], [9.477, 1.968, 18.747], [0.15, 9.637, 16.135], [5.468, 9.545, 16.172]]}, "run_times": ["melt and quench of 2 cells with the learned potential PET-MAD, 64 runs (170 atoms): 2,089 to 5,265 s each on 4 vCPUs (AMD EPYC, Intel Xeon).", "r²SCAN relaxation, 128 runs (170 atoms): 126 to 1,198 s each on 16 vCPUs (AMD EPYC, Intel Xeon).", "HSE06 single point, 4 runs (170 atoms): 763 to 935 s each on 16 vCPUs (Intel Xeon)."]}